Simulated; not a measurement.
{"formula": "Y2TiTe4", "space_group": "C2/m", "property": "band gap", "method": {"name": "HSE06, without phonons or spin–orbit coupling, but for the values that name the coupling", "program": "dft", "known_error": "In our tests on 44 magnetic insulators of 3d metals, HSE06 missed the measured gap, mostly an edge of absorption, by 0.7 eV on average, and was usually too wide."}, "notes": ["Whether the gap is direct is judged in the zone of the magnetic cell, which is twice as large as the crystal's primitive cell and folds its bands.", "HSE06 can hold up moments and open a false gap in a compound that is really a metal, as many with one d electron or a mixed valence are.", "That is with the moments along c, and is only an estimate, since a magnet's band edges may be other states in the two methods.", "The remaining notes are on the crystal's structure and ground state.", "r²SCAN+rVV10 can choose the wrong magnetic order, or give one to a crystal that really has none."], "structure": {"cell": {"a": 15.408, "b": 4.256, "c": 7.493, "beta": 118.7}, "sites": [["Y", "4i", 0.2577, 0, 0.2715], ["Ti", "2a", 0, 0, 0], ["Te", "4i", 0.111, 0, 0.4365], ["Te", "4i", 0.3789, 0, 0.0378]], "relaxed_in": "r²SCAN+rVV10", "starting_structure": "a calculated one from the Alexandria database"}, "values": {"band_gap_eV": 1.08, "gap_type": "indirect", "least_direct_gap_eV": 1.46, "band_gap_with_spin_orbit_eV": 1.08}, "ground_state": {"method": "r²SCAN+rVV10", "program": "dft", "energy_above_hull_meV_per_atom": 36, "band_gap_eV": 0.36, "band_gap_with_spin_orbit_eV": 0.36, "magnetic_order": "antiferromagnetic"}, "notes_on_the_results": {"notes": ["Spin–orbit coupling doesn't change the gap in r²SCAN+rVV10 on this structure, and so is taken not to change HSE06's."]}, "run_times": {"this_property": ["HSE06 single point with band energies (14 atoms, 18 k-points, bands at 9 k-points, spin-polarised): 90 s on 16 vCPUs (AMD EPYC)."]}}